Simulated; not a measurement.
{"material": "amorphous Ti₀.₇Sm₀.₃O₁.₈₅ on 4H-SiC", "family": "amorphous insulators on GaN and silicon carbide", "design": {"channel": "4H-SiC", "host": "Ti", "guest": "Sm", "share": 0.3, "nitrogen": 0}, "what": "one cell of amorphous Ti₀.₇Sm₀.₃O₁.₈₅", "formula": "Sm10Ti24O63", "method": "Quenched from the melt with the learned potential PET-MAD, which also gave the vibrations, and relaxed with its cell in r²SCAN (our DFT code). The gap with vibrations is from one snapshot, so its difference from the gap at rest is noisy. A gap is at Γ. It passes over one filled level for every 20 anions, and up to as many empty ones that are spread over fewer than ten atoms. The number of empty levels that are passed over is 1 in r²SCAN, 1 in HSE06, and in dielectric-dependent PBE0 1 at rest and 3 in the snapshot. So those four gaps may not all end on the same level. With 1 empty level passed over in each, and the same filled ones, the gaps would be 3.64, 4.87, 5.40 and 4.74 eV. Our DFT code is version 0.2.0, and VASP is version 6.6.1, in our patched build r10. PET-MAD gives forces in two ways, as the gradient of its energy and by a quicker direct prediction, which needn't agree with it. This cell was quenched with the gradient, and the glasses in the method's own check against measurements with the direct forces. The optical permittivity is from r²SCAN in VASP.", "check_against_measurements": {"summary": "Barriers for holes were compared with 18 photoemission values from three groups, mostly of simple oxides on GaN. A change of insulator within one group's values was 0.63 eV off, against 1.03 eV for predicting no change, but among the metal oxides alone it was hardly better than predicting no change. Barriers for electrons failed the same check (1.6 eV off, no better than no change), and oxynitrides, the interface's own dipole and the other properties are unchecked.", "properties": {"barrier for holes": {"bar": "missed, with an error in a change of 0.63 eV, where 0.5 was allowed and predicting no change gives 1.03", "least_change_taken_as_resolved": "0.65 eV"}}, "failed": {"barrier for electrons": "an error in a change of 1.63 eV, against a bar of 0.50 and 1.60 for predicting no change"}}, "known_limit": "Against 12 measured cases on GaN and SiC, ten of this method's conduction edges were within about 0.8 eV, as often high as low. MgO's was about 3 eV too low, and that of an oxide of Al and Ti 1.5 eV too high. So a change in the barrier for electrons between insulators was no better than predicting none. Where our DFT code holds a lanthanide's 4f shell in the core, it uses pslibrary's PAW files with an added f projector. That projector was set by agreement with VASP, so a repeat in VASP isn't wholly independent.", "caveats": ["The learned potential treated Sm as Y. DFT has Sm with its 4f shell in the core, so the edges leave out any 4f levels.", "By our own rule, a cell is partly crystallised if its cations' strongest Bragg peak is over half a perfect crystal's. Glassy ones have 0.15 to 0.4 of it, and some lie between.", "The hybrid's gaps of these glasses can miss those of real films by about 2 eV either way. Silica's is 9.9 eV against a measured 8.9 (Afanas'ev and Stesmans, 2000), and MgO's barriers on GaN are 2.3 eV for holes and 0.1 for electrons, against a measured 1.2 and 2.8 (Supardan and colleagues, 2019)."], "quench_ps": 14.1, "partly_crystallised": false, "density_g_cm3": 4.597, "optical_permittivity_zz": 4.424, "gap_ev": {"r2scan": 3.639, "hse06": 4.865, "dielectric_dependent_pbe0": 5.396, "dielectric_dependent_pbe0_with_vibrations": 5.025}, "cations": {"Sm": {"anions_around": 7.1, "median_bond_angstrom": 2.383}, "Ti": {"anions_around": 5.333, "median_bond_angstrom": 1.926}}, "largest_force_left_ev_angstrom": 0.045, "structure_from_learned_potential": {"lattice_angstrom": [[10.928, 0.0, 0.0], [0.0, 10.928, 0.0], [0.0, 0.0, 10.928]], "sites_fractional": [["O", 0.9264, 0.6362, 0.7191], ["O", 0.4497, 0.5359, 0.7408], ["O", 0.9558, 0.0578, 0.4733], ["O", 0.1846, 0.0219, 0.3968], ["Sm", 0.1008, 0.8901, 0.517], ["O", 0.8367, 0.5747, 0.9326], ["O", 0.0815, 0.0221, 0.1459], ["Sm", 0.4436, 0.4999, 0.4195], ["Ti", 0.8466, 0.9664, 0.877], ["O", 0.9097, 0.9232, 0.2617], ["O", 0.5761, 0.3476, 0.4659], ["Sm", 0.2434, 0.1891, 0.7394], ["O", 0.3552, 0.6319, 0.2739], ["O", 0.8745, 0.0595, 0.7089], ["O", 0.461, 0.6698, 0.5262], ["Sm", 0.7756, 0.9429, 0.5623], ["O", 0.6122, 0.8196, 0.5833], ["O", 0.8567, 0.2816, 0.6267], ["Ti", 0.0992, 0.8742, 0.0743], ["Ti", 0.143, 0.38, 0.9913], ["O", 0.4557, 0.8675, 0.3383], ["O", 0.3879, 0.9574, 0.1351], ["Ti", 0.9831, 0.3432, 0.2734], ["O", 0.7191, 0.2754, 0.0755], ["Ti", 0.5254, 0.6987, 0.681], ["Ti", 0.3718, 0.3198, 0.2016], ["Ti", 0.732, 0.2159, 0.7261], ["O", 0.5448, 0.0483, 0.94], ["Sm", 0.6698, 0.2597, 0.278], ["O", 0.7014, 0.8724, 0.3737], ["O", 0.7513, 0.5235, 0.1312], ["O", 0.659, 0.1137, 0.6067], ["O", 0.2883, 0.4082, 0.0946], ["Sm", 0.4165, 0.9007, 0.9383], ["Ti", 0.1655, 0.4169, 0.4972], ["Ti", 0.1593, 0.92, 0.8011], ["Ti", 0.5299, 0.2064, 0.5361], ["O", 0.2929, 0.3672, 0.3604], ["Ti", 0.3632, 0.7881, 0.2108], ["O", 0.7189, 0.7616, 0.1398], ["O", 0.4471, 0.7393, 0.0714], ["Ti", 0.855, 0.6726, 0.0774], ["Ti", 0.981, 0.1572, 0.6266], ["Ti", 0.6619, 0.1125, 0.0246], ["Ti", 0.4675, 0.0599, 0.2356], ["O", 0.1957, 0.8062, 0.2052], ["O", 0.6457, 0.0441, 0.1972], ["O", 0.022, 0.718, 0.0824], ["O", 0.5808, 0.4631, 0.9577], ["O", 0.7566, 0.1344, 0.8742], ["O", 0.9249, 0.8094, 0.5565], ["O", 0.3621, 0.176, 0.5539], ["O", 0.2153, 0.8476, 0.9564], ["O", 0.0527, 0.4286, 0.1521], ["O", 0.0149, 0.9514, 0.898], ["Ti", 0.7868, 0.4046, 0.9916], ["Sm", 0.5523, 0.5783, 0.1239], ["O", 0.0537, 0.251, 0.7475], ["O", 0.6634, 0.6169, 0.7552], ["Ti", 0.242, 0.1714, 0.4143], ["O", 0.8266, 0.5854, 0.4851], ["O", 0.1004, 0.6957, 0.4441], ["O", 0.1667, 0.79, 0.6951], ["O", 0.2986, 0.0132, 0.8135], ["O", 0.5458, 0.1256, 0.3885], ["O", 0.9459, 0.3628, 0.9642], ["O", 0.7655, 0.8639, 0.761], ["O", 0.3004, 0.4828, 0.5669], ["O", 0.3295, 0.1599, 0.27], ["O", 0.7871, 0.9894, 0.039], ["O", 0.5091, 0.4134, 0.2367], ["O", 0.9053, 0.6435, 0.2569], ["O", 0.0768, 0.5096, 0.615], ["O", 0.15, 0.4904, 0.8645], ["O", 0.0495, 0.4615, 0.3817], ["O", 0.1168, 0.0329, 0.6699], ["Sm", 0.9569, 0.427, 0.7659], ["Ti", 0.9996, 0.074, 0.2903], ["O", 0.7562, 0.3814, 0.8168], ["O", 0.8828, 0.1857, 0.253], ["O", 0.5688, 0.2947, 0.7174], ["Ti", 0.5848, 0.4538, 0.7966], ["O", 0.4996, 0.1998, 0.1407], ["Ti", 0.7574, 0.9095, 0.2099], ["Ti", 0.9674, 0.6472, 0.5441], ["Ti", 0.8068, 0.7004, 0.8093], ["Sm", 0.248, 0.5995, 0.7244], ["O", 0.2089, 0.25, 0.9315], ["O", 0.0972, 0.2243, 0.3134], ["O", 0.8488, 0.7932, 0.9476], ["O", 0.4215, 0.7711, 0.7776], ["Sm", 0.1119, 0.62, 0.2517], ["O", 0.1425, 0.2575, 0.5412], ["O", 0.6158, 0.6249, 0.336], ["Ti", 0.7826, 0.5602, 0.3257], ["Ti", 0.5692, 0.7764, 0.4226], ["O", 0.8174, 0.396, 0.3227]]}, "structure_after_r2scan": {"lattice_angstrom": [[11.106, 0.268, 0.157], [0.268, 10.878, -0.134], [0.157, -0.134, 10.956]], "sites_fractional": [["O", 0.9085, 0.633, 0.7033], ["O", 0.4751, 0.5386, 0.6933], ["O", 0.9754, 0.0399, 0.4648], ["O", 0.2385, 0.0021, 0.4064], ["Sm", 0.1301, 0.8663, 0.5087], ["O", 0.8512, 0.5683, 0.9275], ["O", 0.0803, 0.0135, 0.1504], ["Sm", 0.4402, 0.5127, 0.4362], ["Ti", 0.8454, 0.9665, 0.8733], ["O", 0.8993, 0.9202, 0.2461], ["O", 0.5717, 0.347, 0.4677], ["Sm", 0.2451, 0.1977, 0.7426], ["O", 0.379, 0.6496, 0.2738], ["O", 0.8775, 0.0551, 0.7007], ["O", 0.4442, 0.7047, 0.5224], ["Sm", 0.7852, 0.9313, 0.5528], ["O", 0.6246, 0.8077, 0.5779], ["O", 0.86, 0.2787, 0.6298], ["Ti", 0.1014, 0.8599, 0.0834], ["Ti", 0.1372, 0.3721, 0.0003], ["O", 0.4644, 0.8828, 0.3272], ["O", 0.3681, 0.977, 0.1439], ["Ti", 0.9769, 0.3336, 0.2922], ["O", 0.7097, 0.2784, 0.0698], ["Ti", 0.5256, 0.7032, 0.676], ["Ti", 0.3657, 0.339, 0.2021], ["Ti", 0.7334, 0.2135, 0.7216], ["O", 0.5372, 0.0642, 0.9305], ["Sm", 0.6611, 0.2641, 0.2795], ["O", 0.6972, 0.8771, 0.3659], ["O", 0.7541, 0.5221, 0.123], ["O", 0.6639, 0.113, 0.6026], ["O", 0.2723, 0.4308, 0.1013], ["Sm", 0.4101, 0.9154, 0.9404], ["Ti", 0.1669, 0.4226, 0.5004], ["Ti", 0.1541, 0.9225, 0.8004], ["Ti", 0.5303, 0.2068, 0.5389], ["O", 0.2706, 0.4223, 0.3487], ["Ti", 0.3613, 0.8047, 0.2144], ["O", 0.7224, 0.7579, 0.1359], ["O", 0.4437, 0.7564, 0.073], ["Ti", 0.8674, 0.6688, 0.0707], ["Ti", 0.9874, 0.147, 0.6283], ["Ti", 0.6505, 0.1186, 0.0191], ["Ti", 0.4595, 0.0683, 0.2417], ["O", 0.1919, 0.7962, 0.2119], ["O", 0.6294, 0.0459, 0.1873], ["O", 0.0323, 0.7035, 0.0716], ["O", 0.5352, 0.4775, 0.9452], ["O", 0.7519, 0.1326, 0.8687], ["O", 0.9469, 0.7979, 0.5419], ["O", 0.3657, 0.1821, 0.557], ["O", 0.209, 0.8471, 0.9556], ["O", 0.0487, 0.4031, 0.166], ["O", 0.0088, 0.9605, 0.8873], ["Ti", 0.7972, 0.3991, 0.9982], ["Sm", 0.5502, 0.5898, 0.1266], ["O", 0.0487, 0.2361, 0.7544], ["O", 0.6579, 0.6289, 0.7741], ["Ti", 0.2386, 0.1588, 0.4248], ["O", 0.8256, 0.5961, 0.4774], ["O", 0.1236, 0.6609, 0.4437], ["O", 0.1704, 0.7848, 0.7], ["O", 0.2884, 0.0137, 0.8127], ["O", 0.5457, 0.1245, 0.3906], ["O", 0.9528, 0.3524, 0.9699], ["O", 0.7696, 0.8642, 0.7592], ["O", 0.3001, 0.4614, 0.5839], ["O", 0.3344, 0.1924, 0.2934], ["O", 0.7757, 0.9913, 0.0332], ["O", 0.4993, 0.4217, 0.2401], ["O", 0.914, 0.6341, 0.2456], ["O", 0.0824, 0.5158, 0.6247], ["O", 0.1517, 0.4706, 0.8652], ["O", 0.0268, 0.4529, 0.4015], ["O", 0.123, 0.0265, 0.6604], ["Sm", 0.956, 0.4274, 0.7684], ["Ti", 0.9868, 0.0652, 0.2895], ["O", 0.7515, 0.3833, 0.8301], ["O", 0.8737, 0.1838, 0.2623], ["O", 0.5767, 0.2993, 0.7168], ["Ti", 0.5895, 0.4604, 0.7959], ["O", 0.4862, 0.2089, 0.1413], ["Ti", 0.7481, 0.9098, 0.201], ["Ti", 0.9734, 0.632, 0.5332], ["Ti", 0.803, 0.7015, 0.8106], ["Sm", 0.2573, 0.5958, 0.7398], ["O", 0.2117, 0.2392, 0.9512], ["O", 0.0912, 0.2039, 0.3258], ["O", 0.858, 0.792, 0.9455], ["O", 0.4198, 0.767, 0.7826], ["Sm", 0.1363, 0.5865, 0.2465], ["O", 0.1428, 0.2623, 0.545], ["O", 0.6194, 0.6309, 0.34], ["Ti", 0.7878, 0.5675, 0.3208], ["Ti", 0.5674, 0.7833, 0.419], ["O", 0.8109, 0.4005, 0.3203]]}, "run_times": ["r²SCAN and HSE06 on the channel's crystal in our DFT code (8 atoms): 8 s on 16 vCPUs (Intel Xeon).", "melt and quench of the insulator on the channel with PET-MAD, 10 runs (274 atoms): 869 to 2,784 s each on 16 vCPUs (AMD EPYC, Intel Xeon).", "r²SCAN relaxation of the stack in our DFT code, 10 runs (370 atoms): 229 to 608 s each on 16 vCPUs (Intel Xeon).", "melt, quench and vibrations of the glass with PET-MAD, on its energy's gradient, 6 runs (97 atoms): 3,347 to 3,597 s each on 4 vCPUs (AMD EPYC).", "r²SCAN relaxation of the glass in our DFT code, 6 runs (97 atoms): 158 to 494 s each on 16 vCPUs (AMD EPYC).", "levels of the glass in our DFT code, once with HSE06 and twice with dielectric-dependent PBE0, 6 runs (97 atoms): 223 to 810 s each on 16 vCPUs (AMD EPYC, Intel Xeon)."]}